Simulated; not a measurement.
{"formula": "Ba2Ga2Sn3", "space_group": "C2/m", "property": "orbital make-up of the electronic states", "method": {"name": "r²SCAN, with Löwdin's projections of the states", "program": "our DFT code", "known_error": "In our tests on 61 crystals, our DFT code and VASP agreed within 0.05 eV on a centre and 1 point on a share nine times in ten, but another choice of orbitals often changes a share by 10 to 60% of itself, and typically moves a centre by 0.1 eV, or by 0.3 for an early metal's d and 0.7 for a metal's p."}, "notes": ["Our DFT code projects the states on free atoms' orbitals, made orthogonal by Löwdin's method, and our own script averages over energy, so counts and shares are approximate.", "A shell's centre is the mean energy of the middle 80% of its filled states, over all its element's atoms, and its marks are the means around their 10% and 90% points. Its count includes its share of the bonds, so a formally empty shell has one too.", "Energies are from the Fermi level, and states are counted down to −17 eV. A shell may have gaps between its marks, so its centre is a mean and needn't be a level. Weight in a distant band can pull a mark far out, and the centre too.", "Densities of states are of both spins, and are converged to about 5%, except beside narrow peaks and in dips. Those at the Fermi level are averaged over about 0.1 eV, so beside a steep edge they take in its tail.", "The rest of the states lies in shells that aren't named, such as most elements' outer s, or in no orbital, as between the atoms. Most metals' empty p shells aren't projected on, so their neighbours' counts and shares take in part of that weight.", "The empty d shell of Ba is projected on for the shares, and not for the counts.", "The d shell of Ba is wide enough to take in part of the neighbours' states, so its weight at the Fermi level can be too high.", "These states are calculated without spin–orbit coupling, which would split Ba 5p and Sn 5p."], "structure": {"cell": {"a": 13.404, "b": 4.518, "c": 7.245, "beta": 96.36}, "sites": [["Ba", "4i", 0.349, 0, 0.2701], ["Ga", "4i", 0.0627, 0, 0.3794], ["Sn", "2a", 0, 0, 0], ["Sn", "4i", 0.3591, 0, 0.774]], "relaxed_in": "r²SCAN", "starting_structure": "a calculated one from the Alexandria database"}, "values": {"filled_shells": {"Ba 5p": {"electrons_per_atom": 6.0, "centre_eV": -13.9, "lower_mark_eV": -14.0, "upper_mark_eV": -13.5}, "Ga 4s": {"electrons_per_atom": 1.2, "centre_eV": -6.6, "lower_mark_eV": -9.4, "upper_mark_eV": -3.1}, "Ga 4p": {"electrons_per_atom": 2.4, "centre_eV": -3.26, "lower_mark_eV": -8.5, "upper_mark_eV": -0.9}, "Sn 5s": {"electrons_per_atom": 1.5, "centre_eV": -6.98, "lower_mark_eV": -9.5, "upper_mark_eV": -3.1}, "Sn 5p": {"electrons_per_atom": 3.0, "centre_eV": -2.23, "lower_mark_eV": -6.9, "upper_mark_eV": -0.6}}, "states_at_the_fermi_level_per_eV_per_atom": 0.34, "mean_states_per_eV_per_atom_in_ranges_from_the_fermi_level": {"−1.5 to 0 eV": 0.48, "−0.3 to 0 eV": 0.31, "0 to 0.3 eV": 0.31, "0 to 1.5 eV": 0.42}, "shares_at_the_fermi_level_percent": {"Sn 5p": 47, "Ba 5d": 23, "Ga 4p": 15, "Sn 5s": 7, "Ga 4s": 3, "the rest": 4}, "states_at_the_fermi_level_per_eV_per_atom_of_its_element": {"Ba 5d": 0.27, "Ga 4s": 0.041, "Ga 4p": 0.17, "Sn 5s": 0.053, "Sn 5p": 0.37}}, "ground_state": {"method": "r²SCAN", "program": "our DFT code", "energy_above_hull_meV_per_atom": 64, "magnetic_order": "none"}, "notes_on_the_results": {"notes": ["Within 1.5 eV of the Fermi level the density of states, per eV and atom and averaged over about 0.1 eV, is highest (0.68) at −0.85 eV. It stays above half of that from −2.83 to −0.43 eV, which reaches beyond those 1.5 eV. Within 1.5 eV of the Fermi level it is lowest (0.29) at −0.30 eV."]}, "run_times": {"this_property": ["Our DFT code, r²SCAN single point with density of states, 2 runs (7 atoms, 320 k-points, 2,025-point k-mesh for the density of states): 43 to 45 s each on 16 vCPUs (AMD EPYC).", "Of these, the runs added for the analysis of the shells (methods run: r²SCAN) used 11 vCPU-minutes.", "Of these, the runs added for the analysis of the Fermi level (methods run: r²SCAN) used 12 vCPU-minutes.", "A calculation may also rest on runs that weren't added for it."]}}